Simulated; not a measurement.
{"formula": "Ba2Pt2Ge", "space_group": "C2/c", "property": "band gap", "method": {"name": "HSE06, without phonons or spin–orbit coupling", "program": "dft", "known_error": "In our tests HSE06 closed several narrow gaps, of up to 0.3 eV, and an optical one of 0.75 eV. A zero can also be false where the real crystal has a lower symmetry."}, "structure": {"cell": {"a": 10.076, "b": 6.209, "c": 8.414, "beta": 101.97}, "sites": [["Ba", "8f", 0.1517, 0.1262, 0.1495], ["Pt", "8f", 0.1236, 0.3746, 0.5005], ["Ge", "4e", 0, 0.598, 0.25]], "relaxed_in": "r²SCAN", "starting_structure": "a calculated one from the Alexandria database"}, "values": {"band_gap_eV": 0.0, "band_gap_with_spin_orbit_eV": null}, "ground_state": {"method": "r²SCAN", "program": "dft", "energy_above_hull_meV_per_atom": 136, "band_gap_eV": 0.0, "band_gap_with_spin_orbit_eV": 0.0, "magnetic_order": "none"}, "notes_on_the_results": {"notes": ["HSE06 with spin–orbit coupling wasn't run, since so plain a metal would have no gap with it either."]}, "run_times": {"this_property": ["HSE06 single point with band energies (10 atoms, 75 k-points, bands at 12 k-points): 39 s on 16 vCPUs (Intel Xeon)."]}}